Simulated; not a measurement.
{"material": "amorphous Al₀.₈Hf₀.₂O₁.₆ on monolayer MoSe₂", "family": "amorphous insulators on monolayer channels", "design": {"channel": "MoSe2", "host": "Al", "guest": "Hf", "share": 0.2, "nitrogen": 0}, "what": "one periodic stack of amorphous Al₀.₈Hf₀.₂O₁.₆ and monolayer MoSe₂, with two interfaces", "formula": "Al44Hf11Mo12H8O92Se24", "method": "A stack is periodic, with one perfect trigonal prismatic sheet of 12 formula units between the two faces of a film of the insulator. The film was melted and quenched alone by the learned potential PET-MAD, with every mass set to 25 u, and four hydrogens on each face, which extra anions balance (two H₂O in an oxide). Restraints kept it within 21 Å, the anions apart, and each hydrogen on an anion near its face. That potential, with D3's dispersion, laid the sheet on the film and set the stack's height. Then r²SCAN+rVV10 relaxed its atoms for up to about eight steps at Γ, and r²SCAN at one other k-point lined up the sheet and the film's middle by the potentials at their atoms. The insulator's edges are medians over 6 cells of the glass alone, which PET-MAD quenched and r²SCAN relaxed. They are from PBE0 with 1/ε∞ of exact exchange, in one snapshot of PET-MAD's zero-point and 300 K vibrations. The sheet is cut from the 2H crystal, as r²SCAN+rVV10 relaxes that. Its edges are the free sheet's in HSE06, each moved as spin–orbit coupling moves r²SCAN's. The code is our DFT code, but for the crystal, the spin–orbit shifts and the glass's ε∞, which are VASP's.", "check_against_measurements": {"summary": "This method failed its check, against 20 barriers for holes by photoemission on MoS₂ and WS₂ of one or more layers. A change of insulator was 1.31 eV off (root mean square), where 0.5 was allowed and predicting no change gives 1.28. The values were 1.0 eV off, and the worst, one each of TiO₂ and ZnO, 2.5 eV. Three changes of channel on silica were 0.95 eV off, against 0.57. Six conduction edges by internal photoemission were from 0.4 eV too low to 1.4 eV too high. These figures are from before hydrogen was tethered to the anions in the melt. The channel's gap, which the barrier for electrons subtracts, is unchecked, as are the density, the permittivity and the bonds.", "properties": {}}, "caveats": ["The barriers rest on the dipoles of the film's faces, which the potential and the assumed amount of hydrogen set, and the standard errors leave that out. The potential feels no long-range field, and nothing keeps a film unpolarised. So a stack's barriers are for the film's middle, between faces whose own can differ by 2 eV. An insulator that is grown on a sheet may meet it quite differently, and its screening of the sheet's gap isn't included.", "A stack has a gap if r²SCAN gives it over 0.3 eV at its one k-point. The others are averaged in, and the mean is unsound if they are the majority.", "By our own rule, a cell is partly crystallised if its cations' strongest Bragg peak is over half a perfect crystal's. Glassy ones have 0.15 to 0.4 of it, and some lie between.", "The hybrid's gaps of these glasses can miss those of real films by about 2 eV either way. Silica's is 9.9 eV against a measured 8.9 (Afanas'ev and Stesmans, 2000).", "The quick quench leaves defects in some films, such as molecules of water, or silicon with under four anions."], "this_stack": {"electron_barrier_ev": 1.521, "hole_barrier_ev": 3.758, "r2scan_gap_at_one_k_point_ev": 1.989}, "mean_of_all_stacks": {"electron_barrier_ev": 2.006, "hole_barrier_ev": 3.273, "percent_with_a_gap": 100.0}, "partly_crystallised": false, "strongest_bragg_peak_of_the_cations": 0.2, "closest_pair_across_without_hydrogen": {"atoms": "Se–O", "angstrom": 2.86}, "hydrogens_on_no_anion": 0, "oxygens_with_two_or_more_hydrogens": 0, "quench_ps": 14.4, "structure_from_learned_potential": {"lattice_angstrom": [[11.46, 0.0, 0.0], [-5.73, 9.924, 0.0], [0.0, 0.0, 25.232]], "sites_fractional": [["Mo", 0.1625, 0.6782, 0.0588], ["Se", 0.8313, 0.3461, 0.9922], ["Se", 0.8301, 0.345, 0.1237], ["Mo", 0.3316, 0.0116, 0.0592], ["Se", 0.997, 0.6783, 0.9926], ["Se", 0.9956, 0.6777, 0.1245], ["Mo", 0.1637, 0.1796, 0.058], ["Se", 0.8301, 0.8441, 0.9928], ["Se", 0.8295, 0.8452, 0.1239], ["Mo", 0.3301, 0.5129, 0.0573], ["Se", 0.9975, 0.1795, 0.9925], ["Se", 0.9971, 0.1787, 0.1237], ["Mo", 0.4964, 0.8445, 0.0579], ["Se", 0.1628, 0.5129, 0.9922], ["Se", 0.1637, 0.5116, 0.1238], ["Mo", 0.4971, 0.3455, 0.0578], ["Se", 0.1657, 0.0111, 0.9942], ["Se", 0.1622, 0.0109, 0.1234], ["Mo", 0.6632, 0.6781, 0.0584], ["Se", 0.3301, 0.3453, 0.9919], ["Se", 0.3305, 0.348, 0.1221], ["Mo", 0.8311, 0.0121, 0.0578], ["Se", 0.4979, 0.6788, 0.9926], ["Se", 0.4962, 0.6783, 0.1236], ["Mo", 0.6649, 0.1796, 0.0576], ["Se", 0.3288, 0.8449, 0.9937], ["Se", 0.3305, 0.8445, 0.1245], ["Mo", 0.8305, 0.5115, 0.0583], ["Se", 0.4966, 0.1778, 0.9925], ["Se", 0.4992, 0.1799, 0.1233], ["Mo", 0.9955, 0.8431, 0.0586], ["Se", 0.6639, 0.5122, 0.9924], ["Se", 0.6637, 0.5119, 0.1235], ["Mo", 0.9969, 0.3456, 0.0582], ["Se", 0.6637, 0.0109, 0.9919], ["Se", 0.6641, 0.0124, 0.1232], ["O", 0.8399, 0.7064, 0.4748], ["Al", 0.5729, 0.6429, 0.3255], ["Al", 0.3499, 0.342, 0.7264], ["Al", 0.9104, 0.8335, 0.5237], ["O", 0.9423, 0.217, 0.524], ["Al", 0.317, 0.4721, 0.8124], ["Al", 0.7995, 0.139, 0.6862], ["O", 0.9116, 0.8635, 0.3888], ["O", 0.6895, 0.5544, 0.5931], ["O", 0.5268, 0.779, 0.5839], ["O", 0.1991, 0.3364, 0.6393], ["Al", 0.9384, 0.278, 0.4576], ["Al", 0.0308, 0.8193, 0.7898], ["O", 0.1994, 0.4116, 0.3762], ["O", 0.1055, 0.5727, 0.7265], ["Al", 0.8369, 0.3959, 0.6411], ["Al", 0.6129, 0.6749, 0.59], ["O", 0.6292, 0.0348, 0.3387], ["O", 0.2563, 0.6856, 0.4048], ["Hf", 0.7178, 0.753, 0.4255], ["O", 0.4064, 0.3388, 0.6208], ["O", 0.9681, 0.4026, 0.8171], ["O", 0.2754, 0.0675, 0.5918], ["O", 0.2868, 0.2261, 0.4504], ["Al", 0.4817, 0.6711, 0.7059], ["O", 0.7817, 0.4354, 0.475], ["O", 0.2295, 0.0633, 0.3], ["O", 0.1723, 0.3451, 0.8534], ["O", 0.5126, 0.5994, 0.6492], ["Al", 0.0905, 0.6899, 0.6867], ["O", 0.9186, 0.3186, 0.6754], ["O", 0.6538, 0.6079, 0.2774], ["O", 0.3367, 0.7394, 0.5176], ["Al", 0.0204, 0.2885, 0.8143], ["O", 0.4164, 0.6388, 0.3213], ["O", 0.9888, 0.7946, 0.5783], ["O", 0.4646, 0.6075, 0.8424], ["O", 0.6534, 0.5137, 0.8205], ["Al", 0.4327, 0.6607, 0.5109], ["Al", 0.8514, 0.6647, 0.6216], ["Al", 0.6051, 0.9293, 0.8655], ["Al", 0.3962, 0.7179, 0.8451], ["O", 0.0916, 0.9611, 0.6612], ["Al", 0.1507, 0.9002, 0.6095], ["O", 0.2958, 0.9805, 0.4032], ["Al", 0.3622, 0.3878, 0.4959], ["O", 0.579, 0.3504, 0.2442], ["O", 0.0925, 0.9982, 0.7727], ["Al", 0.535, 0.3665, 0.7923], ["O", 0.8779, 0.8088, 0.8143], ["O", 0.7562, 0.0658, 0.6195], ["Al", 0.7042, 0.4889, 0.2834], ["Al", 0.358, 0.7677, 0.6265], ["O", 0.4487, 0.5386, 0.5528], ["O", 0.5381, 0.2386, 0.4301], ["Al", 0.9646, 0.0242, 0.4237], ["O", 0.5103, 0.9186, 0.4329], ["Hf", 0.504, 0.8522, 0.3575], ["O", 0.6529, 0.1239, 0.7155], ["O", 0.3364, 0.4993, 0.7308], ["O", 0.0962, 0.3018, 0.7498], ["O", 0.2749, 0.3803, 0.2741], ["O", 0.0278, 0.0296, 0.8913], ["Al", 0.2539, 0.4966, 0.3137], ["Al", 0.5564, 0.2302, 0.7104], ["O", 0.5108, 0.3619, 0.7203], ["O", 0.3689, 0.0288, 0.4989], ["O", 0.3736, 0.3207, 0.361], ["O", 0.0447, 0.0918, 0.5885], ["Hf", 0.666, 0.6884, 0.8163], ["O", 0.7823, 0.825, 0.5713], ["O", 0.3911, 0.0693, 0.7126], ["Al", 0.4241, 0.0832, 0.5636], ["Al", 0.3068, 0.9752, 0.3316], ["Al", 0.2048, 0.2594, 0.3937], ["Al", 0.9459, 0.4831, 0.3171], ["O", 0.1302, 0.5507, 0.3066], ["O", 0.8676, 0.5327, 0.2723], ["O", 0.0575, 0.7003, 0.8217], ["O", 0.9168, 0.8832, 0.2618], ["O", 0.2666, 0.5783, 0.6302], ["Al", 0.1718, 0.7033, 0.3442], ["O", 0.4393, 0.7933, 0.6884], ["Al", 0.5737, 0.3796, 0.6087], ["O", 0.5629, 0.229, 0.7845], ["O", 0.9911, 0.5954, 0.3743], ["Al", 0.5996, 0.9524, 0.5839], ["O", 0.1058, 0.7478, 0.4807], ["Al", 0.3608, 0.1226, 0.4432], ["O", 0.6685, 0.0531, 0.5269], ["O", 0.6517, 0.8042, 0.3557], ["Al", 0.0627, 0.1584, 0.5201], ["Al", 0.6776, 0.0185, 0.4582], ["Al", 0.052, 0.1226, 0.7472], ["O", 0.4676, 0.1306, 0.322], ["O", 0.9286, 0.5773, 0.6513], ["O", 0.9076, 0.0652, 0.6996], ["O", 0.3179, 0.5087, 0.4705], ["O", 0.6609, 0.3309, 0.6555], ["O", 0.7676, 0.1887, 0.4343], ["O", 0.3703, 0.3503, 0.7986], ["O", 0.9459, 0.1113, 0.8071], ["Hf", 0.9117, 0.946, 0.6395], ["O", 0.7917, 0.9653, 0.4411], ["O", 0.7275, 0.8814, 0.861], ["O", 0.114, 0.8185, 0.7288], ["Hf", 0.134, 0.4302, 0.6882], ["O", 0.0516, 0.2124, 0.4448], ["O", 0.0792, 0.1022, 0.3678], ["Al", 0.2088, 0.0113, 0.7197], ["Al", 0.5328, 0.4005, 0.3963], ["O", 0.3196, 0.9603, 0.8112], ["O", 0.3307, 0.2087, 0.2142], ["O", 0.0334, 0.4555, 0.4532], ["O", 0.2438, 0.5906, 0.8192], ["O", 0.2025, 0.7845, 0.6327], ["Hf", 0.3983, 0.2463, 0.2892], ["Al", 0.6151, 0.3432, 0.4898], ["Al", 0.0815, 0.5703, 0.8014], ["O", 0.3417, 0.8397, 0.321], ["O", 0.2335, 0.2788, 0.5406], ["Al", 0.9026, 0.9628, 0.8444], ["O", 0.0086, 0.9923, 0.4913], ["O", 0.5255, 0.4269, 0.4716], ["O", 0.8221, 0.3377, 0.578], ["Hf", 0.4936, 0.0199, 0.7751], ["O", 0.5984, 0.5758, 0.3861], ["O", 0.8286, 0.7626, 0.6675], ["O", 0.5027, 0.8586, 0.8029], ["O", 0.5448, 0.2625, 0.5529], ["O", 0.6393, 0.0877, 0.8415], ["O", 0.4602, 0.8205, 0.9001], ["O", 0.1255, 0.825, 0.3286], ["Al", 0.2278, 0.2049, 0.6063], ["O", 0.6145, 0.7114, 0.7481], ["Hf", 0.2991, 0.8384, 0.4637], ["O", 0.6337, 0.3857, 0.3435], ["O", 0.586, 0.7378, 0.4783], ["O", 0.2186, 0.1802, 0.7096], ["Hf", 0.9456, 0.5938, 0.4498], ["Hf", 0.6623, 0.2121, 0.3634], ["Al", 0.1997, 0.5164, 0.4285], ["O", 0.8423, 0.3187, 0.3365], ["Al", 0.358, 0.4803, 0.6155], ["Al", 0.8087, 0.1875, 0.5634], ["O", 0.4559, 0.9646, 0.5977], ["Hf", 0.0314, 0.9298, 0.3234], ["H", 0.8312, 0.8009, 0.2569], ["H", 0.2612, 0.3708, 0.2363], ["H", 0.2408, 0.1335, 0.2116], ["H", 0.5701, 0.3538, 0.2064], ["H", 0.048, 0.9736, 0.9131], ["H", 0.1835, 0.2707, 0.8653], ["H", 0.268, 0.8843, 0.8343], ["H", 0.6868, 0.1816, 0.85]]}, "structure_after_r2scan": {"lattice_angstrom": [[11.46, 0.0, 0.0], [-5.73, 9.924, 0.0], [0.0, 0.0, 25.232]], "sites_fractional": [["Mo", 0.1601, 0.6881, 0.0576], ["Se", 0.8283, 0.3549, 0.9904], ["Se", 0.8271, 0.3533, 0.1226], ["Mo", 0.3288, 0.0205, 0.0583], ["Se", 0.994, 0.6871, 0.9911], ["Se", 0.9926, 0.6859, 0.1236], ["Mo", 0.1606, 0.1884, 0.0568], ["Se", 0.8272, 0.8522, 0.9913], ["Se", 0.8267, 0.8541, 0.1232], ["Mo", 0.3277, 0.5219, 0.0559], ["Se", 0.9944, 0.1886, 0.9908], ["Se", 0.9938, 0.1875, 0.1227], ["Mo", 0.4932, 0.8531, 0.0566], ["Se", 0.1604, 0.5225, 0.9907], ["Se", 0.1611, 0.5205, 0.1226], ["Mo", 0.4936, 0.3539, 0.0566], ["Se", 0.1626, 0.0193, 0.9932], ["Se", 0.1585, 0.0193, 0.1224], ["Mo", 0.6605, 0.6871, 0.0574], ["Se", 0.3272, 0.354, 0.9903], ["Se", 0.3274, 0.357, 0.1216], ["Mo", 0.8283, 0.0205, 0.0564], ["Se", 0.4956, 0.6877, 0.9911], ["Se", 0.4931, 0.6869, 0.1228], ["Mo", 0.6618, 0.1878, 0.0559], ["Se", 0.326, 0.8545, 0.992], ["Se", 0.3281, 0.8534, 0.1238], ["Mo", 0.8276, 0.5203, 0.0569], ["Se", 0.4931, 0.1864, 0.991], ["Se", 0.4972, 0.1886, 0.1224], ["Mo", 0.9922, 0.8515, 0.0575], ["Se", 0.6608, 0.521, 0.991], ["Se", 0.6606, 0.5201, 0.1228], ["Mo", 0.9939, 0.3542, 0.0567], ["Se", 0.6605, 0.0191, 0.9902], ["Se", 0.6613, 0.0209, 0.1219], ["O", 0.8425, 0.7045, 0.4745], ["Al", 0.5734, 0.6404, 0.3264], ["Al", 0.3459, 0.3399, 0.7299], ["Al", 0.9138, 0.8315, 0.5235], ["O", 0.9436, 0.2159, 0.5241], ["Al", 0.3113, 0.4619, 0.8215], ["Al", 0.8011, 0.1365, 0.6863], ["O", 0.9144, 0.8622, 0.3888], ["O", 0.6917, 0.5525, 0.5929], ["O", 0.5295, 0.777, 0.5832], ["O", 0.1994, 0.3334, 0.6384], ["Al", 0.9406, 0.2767, 0.4575], ["Al", 0.0267, 0.8139, 0.7902], ["O", 0.2019, 0.4106, 0.3764], ["O", 0.1075, 0.57, 0.7266], ["Al", 0.8365, 0.3928, 0.6428], ["Al", 0.616, 0.6737, 0.5895], ["O", 0.6314, 0.0347, 0.3368], ["O", 0.2584, 0.685, 0.4043], ["Hf", 0.7203, 0.7522, 0.4258], ["O", 0.4083, 0.3372, 0.6195], ["O", 0.9625, 0.3959, 0.8155], ["O", 0.2777, 0.0659, 0.5912], ["O", 0.2908, 0.2259, 0.4497], ["Al", 0.483, 0.6666, 0.7064], ["O", 0.7847, 0.4339, 0.4749], ["O", 0.2307, 0.0613, 0.2989], ["O", 0.1607, 0.3329, 0.8572], ["O", 0.5177, 0.6003, 0.6489], ["Al", 0.0896, 0.6866, 0.6876], ["O", 0.919, 0.3154, 0.6764], ["O", 0.6547, 0.6046, 0.2788], ["O", 0.3394, 0.7392, 0.5165], ["Al", 0.0143, 0.2818, 0.8146], ["O", 0.4173, 0.6366, 0.321], ["O", 0.9921, 0.7929, 0.5787], ["O", 0.4607, 0.6039, 0.8462], ["O", 0.6501, 0.5093, 0.8226], ["Al", 0.4365, 0.6617, 0.5117], ["Al", 0.8532, 0.663, 0.6218], ["Al", 0.6, 0.9253, 0.8661], ["Al", 0.3906, 0.7136, 0.845], ["O", 0.0949, 0.9624, 0.6611], ["Al", 0.1537, 0.8994, 0.6102], ["O", 0.2985, 0.9796, 0.4029], ["Al", 0.3662, 0.3892, 0.496], ["O", 0.5811, 0.3471, 0.2462], ["O", 0.0877, 0.9922, 0.7734], ["Al", 0.5334, 0.3615, 0.794], ["O", 0.8749, 0.8049, 0.8165], ["O", 0.7572, 0.0631, 0.6193], ["Al", 0.7072, 0.4873, 0.2844], ["Al", 0.3583, 0.7658, 0.6285], ["O", 0.4497, 0.5366, 0.5529], ["O", 0.5409, 0.2367, 0.4303], ["Al", 0.9677, 0.0229, 0.4232], ["O", 0.5132, 0.9178, 0.4316], ["Hf", 0.5072, 0.853, 0.3559], ["O", 0.6527, 0.1188, 0.7149], ["O", 0.3363, 0.496, 0.7276], ["O", 0.0997, 0.3005, 0.7517], ["O", 0.275, 0.3754, 0.2748], ["O", 0.0295, 0.0427, 0.8885], ["Al", 0.2553, 0.4942, 0.3135], ["Al", 0.552, 0.2276, 0.7112], ["O", 0.5054, 0.3573, 0.7223], ["O", 0.3714, 0.0272, 0.4987], ["O", 0.3777, 0.3215, 0.3606], ["O", 0.047, 0.0896, 0.5874], ["Hf", 0.6627, 0.6836, 0.8193], ["O", 0.7856, 0.8225, 0.5708], ["O", 0.3891, 0.0646, 0.7121], ["Al", 0.4262, 0.0808, 0.5635], ["Al", 0.309, 0.9756, 0.3312], ["Al", 0.2086, 0.259, 0.3936], ["Al", 0.9484, 0.4809, 0.3164], ["O", 0.1326, 0.5491, 0.3063], ["O", 0.8702, 0.5316, 0.2722], ["O", 0.0482, 0.6902, 0.8203], ["O", 0.9124, 0.8783, 0.2638], ["O", 0.2698, 0.5776, 0.6307], ["Al", 0.1745, 0.7025, 0.3435], ["O", 0.4432, 0.7922, 0.6896], ["Al", 0.5757, 0.3779, 0.6084], ["O", 0.5633, 0.2257, 0.7841], ["O", 0.9928, 0.5925, 0.374], ["Al", 0.6008, 0.9499, 0.5832], ["O", 0.108, 0.7461, 0.4804], ["Al", 0.3636, 0.1214, 0.443], ["O", 0.6701, 0.0518, 0.5266], ["O", 0.6523, 0.802, 0.3561], ["Al", 0.0639, 0.1568, 0.5193], ["Al", 0.6797, 0.017, 0.4577], ["Al", 0.0508, 0.1192, 0.7483], ["O", 0.4689, 0.1327, 0.3225], ["O", 0.9283, 0.5744, 0.6523], ["O", 0.9097, 0.0642, 0.6992], ["O", 0.3222, 0.5101, 0.4703], ["O", 0.6595, 0.329, 0.6569], ["O", 0.7696, 0.1877, 0.4341], ["O", 0.3691, 0.3494, 0.8015], ["O", 0.9377, 0.1051, 0.8054], ["Hf", 0.9147, 0.9459, 0.639], ["O", 0.7944, 0.9649, 0.4402], ["O", 0.7235, 0.8787, 0.8624], ["O", 0.111, 0.8157, 0.7289], ["Hf", 0.1382, 0.4282, 0.6889], ["O", 0.0536, 0.2105, 0.445], ["O", 0.0832, 0.1017, 0.3677], ["Al", 0.2073, 0.0084, 0.721], ["Al", 0.5362, 0.3992, 0.3966], ["O", 0.3213, 0.9601, 0.8091], ["O", 0.3298, 0.2102, 0.213], ["O", 0.037, 0.4543, 0.4532], ["O", 0.2388, 0.5797, 0.8205], ["O", 0.2037, 0.7825, 0.6342], ["Hf", 0.3956, 0.2453, 0.2879], ["Al", 0.6183, 0.341, 0.49], ["Al", 0.0775, 0.5635, 0.8014], ["O", 0.3433, 0.8397, 0.3202], ["O", 0.2349, 0.2773, 0.5392], ["Al", 0.898, 0.9598, 0.8448], ["O", 0.0102, 0.9903, 0.4908], ["O", 0.5282, 0.4246, 0.4724], ["O", 0.8224, 0.3353, 0.5795], ["Hf", 0.4958, 0.0131, 0.7726], ["O", 0.5998, 0.5745, 0.3872], ["O", 0.831, 0.7629, 0.667], ["O", 0.5008, 0.852, 0.8025], ["O", 0.548, 0.2597, 0.5532], ["O", 0.6349, 0.0818, 0.8404], ["O", 0.4511, 0.8198, 0.8991], ["O", 0.1261, 0.8234, 0.3298], ["Al", 0.2303, 0.2042, 0.6045], ["O", 0.6121, 0.7039, 0.7505], ["Hf", 0.3012, 0.8374, 0.4631], ["O", 0.6434, 0.3887, 0.346], ["O", 0.5903, 0.7381, 0.4792], ["O", 0.2177, 0.1775, 0.7131], ["Hf", 0.9485, 0.5916, 0.4494], ["Hf", 0.6651, 0.2114, 0.363], ["Al", 0.2033, 0.5168, 0.4284], ["O", 0.8451, 0.3164, 0.3358], ["Al", 0.3613, 0.4791, 0.6166], ["Al", 0.81, 0.1861, 0.5636], ["O", 0.4569, 0.9614, 0.5977], ["Hf", 0.0331, 0.9283, 0.3233], ["H", 0.8284, 0.7955, 0.2574], ["H", 0.2549, 0.3602, 0.2375], ["H", 0.2439, 0.1301, 0.2077], ["H", 0.5749, 0.345, 0.2081], ["H", 0.0599, 0.0017, 0.914], ["H", 0.1609, 0.2541, 0.8719], ["H", 0.2927, 0.9149, 0.8427], ["H", 0.6772, 0.1756, 0.8495]]}, "definitions": "The barrier for holes is the channel's valence edge less the insulator's, and that for electrons is the insulator's conduction edge less the channel's. By our own rule, the glass's valence edge passes over one filled level for every 20 anions, which in oxides usually puts it 0.2 to 0.7 eV under the highest, and with nitrogen can put it further. Its conduction edge passes over up to as many empty levels that are spread over fewer than ten atoms.", "run_times": ["r²SCAN and HSE06 on the channel in our DFT code, 2 runs (3 to 12 atoms): 10 to 58 s each on 16 vCPUs (AMD EPYC).", "melt, quench and vibrations of the glass with PET-MAD, 6 runs (117 atoms): 940 to 1,363 s each on 4 vCPUs (Intel Xeon).", "r²SCAN relaxation of the glass in our DFT code, 6 runs (117 atoms): 84 to 136 s each on 16 vCPUs (AMD EPYC).", "levels of the glass in our DFT code, once with HSE06 and twice with dielectric-dependent PBE0, 6 runs (117 atoms): 218 to 411 s each on 16 vCPUs (AMD EPYC).", "melt and quench of the film with PET-MAD, 16 runs (155 atoms): 2,540 to 5,944 s each on 4 vCPUs (AMD EPYC).", "relaxation of the sheet on the film with PET-MAD and D3, 16 runs (191 atoms): 430 to 1,486 s each on 4 vCPUs (AMD EPYC, Intel Xeon).", "r²SCAN+rVV10 relaxation of the stack in our DFT code, 16 runs (191 atoms): 97 to 291 s each on 16 vCPUs (AMD EPYC)."]}